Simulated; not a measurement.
{"material": "amorphous Si₆₈Al₃₂ oxynitride with 49% N", "family": "silicate glasses and oxynitrides", "design": {"base": "Si", "second": "Al", "second_percent": 32, "third": null, "third_percent": 0, "fourth": null, "fourth_percent": 0, "nitrogen": 49}, "nominal_atomic_percent": {"Al": 12.91, "N": 29.23, "O": 30.42, "Si": 27.44}, "method": "One cell of this glass, which learned potentials quenched from the melt and DFT then relaxed. One cell's values scatter about the glass's. Springs kept the hot anions from pairing. So fast a quench leaves more disorder than a real glass has, and the composition may really crystallise or unmix. VASP then calculated the cells in r²SCAN+rVV10 at one k-point, without spin. A cell counts as relaxed if no force is over 0.15 eV/Å. A learned potential proposes how the ions follow a strain or a field, and directions in which it slides are pinned. That can leave one cell's modulus a fifth too high. The moduli are Voigt's averages, an upper bound. Neighbours are counted within 1.32 times the cation's usual distance to its three nearest anions, and their means are over the cations. The mean bond length averages each kind of bond's median. The formation energy is from the elements' crystals and molecules, whose runs had their own cutoff and k-meshes, with no correction. The electrons' responses are plain r²SCAN's. The spectrum is of independent electrons on a finer mesh, with the empty bands raised by HSE06's shift. Tauc's line is fitted where α is 30,000 to 200,000 per cm, and no gap is given where it ends well below the cells' lowest transitions. The index is at 633 nm, from ε∞ in a finite field, with that spectrum's dispersion.", "check_against_measurements": {"summary": "Against measurements on dense films and bulk glasses of oxides and oxynitrides, this method's mean error, and its root-mean-square error in a change, were: density 1% low and 5% (45 cases); Young's modulus 18% low and 21% (29 cases); index 1% high and 3% (34 cases); dielectric constant κ 3% low and 37% (76 cases); Tauc gap 13% low and 23% (31 cases, and 1 with no value). Over amorphous materials of all sorts, they were 1% high and 2% for 50 bond lengths, and 1% high and 13% for 53 coordination numbers. No formation energy or thermal conductivity was compared.", "properties": {"density": {"bar": "met", "least_change_taken_as_resolved": "12%"}, "Young's modulus": {"bar": "missed, with an error in a change of 21% (23% among films), against a bar of 11% and 64% for predicting no change", "least_change_taken_as_resolved": "26%"}, "refractive index": {"bar": "missed, with an error in a change of 4.1% among films, against a bar of 3.5% and 19% for predicting no change", "least_change_taken_as_resolved": "7%"}, "dielectric constant κ": {"bar": "missed, with an error in a change of 37% (45% among films), against a bar of 15% and 90% for predicting no change", "least_change_taken_as_resolved": "45%"}, "Tauc gap": {"bar": "missed, with an error in a change of 23%, against a bar of 9% and 39% for predicting no change", "least_change_taken_as_resolved": "26%"}, "mean bond length": {"bar": "missed, with an error in a change of 2.7% among films, against a bar of 2% and 22% for predicting no change", "least_change_taken_as_resolved": "4%"}, "mean coordination number": {"bar": "missed, with an error in a change of 13% (15% among films), against a bar of 10% and 69% for predicting no change", "least_change_taken_as_resolved": "17%"}}}, "atoms_in_the_cell": {"Al": 13, "N": 29, "O": 30, "Si": 27}, "density_g_per_cm3": 2.896, "youngs_modulus_gpa": 155.051, "mean_coordination": 4.05, "mean_bond_length_angstrom": 1.742, "formation_energy_ev_per_atom": -2.019, "static_dielectric_constant": 7.542, "refractive_index": 1.814, "tauc_gap_ev": 4.997, "bulk_modulus_gpa": 113.306, "shear_modulus_gpa": 60.951, "electronic_dielectric_constant": 3.218, "hse06_gap_between_levels_at_gamma_ev": 4.391, "failures": [], "structure_from_the_learned_potential": {"cubic_cell_side_angstrom": 10.48, "positions_angstrom": {"Al": [[3.046, 9.502, 6.194], [8.537, 7.954, 0.058], [7.674, 1.009, 2.268], [0.816, 9.527, 1.94], [10.086, 5.828, 5.882], [9.007, 3.58, 7.433], [5.393, 7.16, 6.464], [0.871, 2.302, 1.828], [4.522, 5.42, 3.61], [7.814, 9.007, 5.922], [0.624, 4.152, 10.328], [3.405, 3.604, 5.344], [9.773, 4.81, 2.765]], "N": [[3.763, 0.076, 0.038], [3.779, 10.474, 7.57], [6.213, 6.732, 8.095], [9.2, 6.121, 4.182], [5.156, 3.411, 4.741], [8.563, 6.49, 9.503], [7.715, 3.021, 6.144], [0.325, 4.016, 5.973], [10.308, 8.542, 3.182], [7.137, 4.973, 0.84], [6.944, 1.408, 3.856], [1.448, 0.702, 2.401], [5.905, 0.442, 8.765], [2.102, 8.452, 1.125], [0.94, 7.005, 5.305], [3.362, 5.412, 4.997], [2.914, 3.364, 7.118], [0.319, 10.419, 9.679], [8.417, 0.221, 6.127], [1.619, 5.956, 10.449], [1.411, 7.958, 8.91], [3.965, 5.359, 9.044], [1.862, 5.863, 7.409], [2.311, 2.533, 4.309], [6.125, 6.25, 3.124], [6.556, 5.69, 5.607], [3.624, 7.779, 6.284], [0.852, 5.868, 2.657], [4.267, 1.12, 2.882]], "O": [[8.633, 10.087, 2.103], [3.852, 7.751, 9.611], [8.436, 3.78, 9.118], [0.105, 2.357, 0.15], [4.107, 2.461, 9.257], [7.526, 9.145, 9.894], [9.844, 1.773, 7.873], [8.178, 2.502, 1.563], [8.522, 7.852, 7.003], [7.921, 7.576, 1.746], [10.435, 3.168, 3.234], [10.153, 8.207, 0.59], [0.584, 3.931, 8.613], [8.856, 5.415, 7.13], [4.651, 9.048, 1.698], [9.682, 4.741, 0.827], [0.571, 9.946, 6.987], [5.853, 1.01, 6.118], [0.091, 1.449, 5.299], [7.71, 8.575, 4.231], [3.628, 5.515, 2.095], [5.764, 7.029, 0.338], [8.337, 1.114, 9.89], [1.765, 3.77, 1.232], [6.082, 8.963, 6.508], [5.536, 3.882, 7.447], [5.688, 3.192, 2.215], [7.932, 4.339, 3.279], [2.711, 10.259, 4.709], [6.32, 0.555, 1.012]], "Si": [[7.051, 0.169, 9.936], [0.692, 2.847, 4.732], [9.898, 1.315, 9.549], [3.576, 8.853, 0.442], [8.418, 4.955, 10.2], [0.275, 7.032, 3.764], [6.286, 4.003, 6.004], [5.482, 10.371, 7.205], [2.112, 5.373, 1.652], [2.643, 0.973, 3.615], [4.129, 3.777, 8.244], [1.476, 4.21, 7.288], [2.497, 6.413, 8.901], [4.72, 0.208, 1.503], [1.071, 7.608, 0.093], [2.489, 6.551, 5.892], [7.341, 1.452, 5.534], [5.136, 6.591, 9.38], [8.651, 8.702, 2.94], [7.947, 6.634, 7.918], [0.808, 9.431, 8.522], [7.186, 3.69, 1.929], [9.963, 0.689, 6.56], [5.462, 2.218, 3.545], [6.621, 6.455, 1.549], [7.456, 5.787, 4.151], [4.214, 0.83, 9.051]]}}, "structure_relaxed_by_dft": {"cubic_cell_side_angstrom": 10.459, "positions_angstrom": {"Al": [[3.017, 9.48, 6.181], [8.527, 7.953, 0.059], [7.666, 1.009, 2.245], [0.82, 9.49, 1.961], [10.085, 5.817, 5.88], [8.994, 3.574, 7.408], [5.381, 7.151, 6.453], [0.853, 2.289, 1.818], [4.523, 5.39, 3.611], [7.788, 8.982, 5.903], [0.626, 4.141, 10.318], [3.401, 3.595, 5.341], [9.748, 4.802, 2.766]], "N": [[3.752, 0.072, 0.038], [3.754, 0.004, 7.544], [6.207, 6.732, 8.082], [9.187, 6.104, 4.184], [5.151, 3.43, 4.714], [8.565, 6.484, 9.484], [7.703, 3.02, 6.124], [0.313, 3.993, 5.973], [10.28, 8.532, 3.195], [7.109, 4.958, 0.818], [6.938, 1.407, 3.84], [1.431, 0.698, 2.399], [5.881, 0.448, 8.74], [2.108, 8.424, 1.145], [0.944, 6.999, 5.304], [3.354, 5.398, 4.991], [2.912, 3.345, 7.108], [0.312, 10.394, 9.643], [8.391, 0.216, 6.122], [1.62, 5.935, 10.438], [1.409, 7.929, 8.899], [3.954, 5.351, 9.027], [1.846, 5.84, 7.392], [2.307, 2.522, 4.317], [6.111, 6.227, 3.115], [6.545, 5.693, 5.608], [3.613, 7.762, 6.293], [0.854, 5.86, 2.663], [4.254, 1.118, 2.884]], "O": [[8.601, 10.056, 2.079], [3.841, 7.742, 9.59], [8.426, 3.771, 9.092], [0.1, 2.35, 0.148], [4.102, 2.462, 9.255], [7.513, 9.133, 9.869], [9.835, 1.776, 7.836], [8.181, 2.498, 1.548], [8.517, 7.857, 6.999], [7.912, 7.552, 1.741], [10.414, 3.162, 3.227], [10.142, 8.203, 0.599], [0.596, 3.911, 8.613], [8.855, 5.413, 7.119], [4.654, 9.035, 1.704], [9.662, 4.735, 0.833], [0.584, 9.919, 6.954], [5.834, 1.023, 6.093], [0.075, 1.436, 5.268], [7.682, 8.531, 4.219], [3.632, 5.492, 2.093], [5.749, 7.024, 0.336], [8.314, 1.125, 9.846], [1.757, 3.753, 1.248], [6.06, 8.954, 6.483], [5.526, 3.874, 7.433], [5.68, 3.166, 2.188], [7.914, 4.34, 3.258], [2.685, 10.215, 4.686], [6.304, 0.571, 0.996]], "Si": [[7.029, 0.177, 9.904], [0.688, 2.836, 4.722], [9.877, 1.316, 9.515], [3.571, 8.831, 0.45], [8.405, 4.95, 10.175], [0.273, 7.024, 3.767], [6.28, 4.006, 5.994], [5.458, 10.361, 7.181], [2.111, 5.358, 1.662], [2.628, 0.968, 3.608], [4.122, 3.77, 8.238], [1.472, 4.186, 7.28], [2.482, 6.394, 8.882], [4.708, 0.218, 1.5], [1.077, 7.587, 0.11], [2.488, 6.536, 5.886], [7.329, 1.451, 5.516], [5.124, 6.584, 9.356], [8.627, 8.678, 2.93], [7.938, 6.632, 7.906], [0.793, 9.391, 8.494], [7.176, 3.68, 1.909], [9.943, 0.676, 6.536], [5.452, 2.213, 3.535], [6.601, 6.438, 1.544], [7.44, 5.788, 4.148], [4.191, 0.832, 9.029]]}}, "run_times": ["melt and quench on the learned potential PET-MAD-S 1.6 (with VASP's single points, to correct its pressure), 6 runs (97 to 99 atoms): 4,753 to 5,066 s each on 4 vCPUs (AMD EPYC).", "r²SCAN+rVV10 relaxation in VASP, 6 runs (97 to 99 atoms): 176 to 329 s each on 16 vCPUs (AMD EPYC, Intel Xeon).", "r²SCAN response to a field in VASP, 4 runs (97 to 99 atoms): 498 to 886 s each on 16 vCPUs (AMD EPYC, Intel Xeon).", "r²SCAN+rVV10 force constants in VASP, 4 runs (97 to 99 atoms): 379 to 539 s each on 16 vCPUs (Intel Xeon).", "r²SCAN+rVV10 elastic constants in VASP, 6 runs (97 to 99 atoms): 579 to 1,111 s each on 16 vCPUs (AMD EPYC, Intel Xeon).", "HSE06 levels in VASP, 4 runs (97 to 99 atoms): 62 to 127 s each on 16 vCPUs (AMD EPYC, Intel Xeon).", "r²SCAN optical spectrum in VASP, 4 runs (97 to 99 atoms): 358 to 526 s each on 16 vCPUs (AMD EPYC)."]}